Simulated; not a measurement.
{"formula": "Si", "crystal": "Si", "space_group": "Fd-3m", "property": "how much a point defect lowers the lattice thermal conductivity", "of": {"defect": "Au between the atoms", "charge": 1, "unpaired_electrons": 0, "masses_amu": {"Au": 197.0}, "1e20_per_cm3_as_percent_of_the_atoms": 0.2}, "series": ["Defects between the atoms in Si, at a charge of +1, as scatterers of heat", "Au between the atoms in Si, at each charge, as a scatterer of heat", "Au between the atoms in different crystals, at a charge of +1, as a scatterer of heat"], "method": {"programs": "VASP 6.6.1 for the forces, phono3py 4.13 for three-phonon scattering and the Boltzmann equation, FourPhonon 1.3 for four-phonon scattering, and our own scripts for the sum over the three lowest branches, isotope scattering (by Tamura's formula), relaxations, force constants and T-matrix", "steps": ["The defect's spin and starting structure were taken from a separate search of ours in VASP, among several structures. By that search's energies in r²SCAN, set against HSE06's band edges, this is its stable charge for Fermi levels from 0 to 1.02 eV above the valence-band top, in a gap of 1.14 eV.", "It was relaxed in r²SCAN in supercells of 64 and 216 sites, and from r²SCAN's structure in HSE06 and in PBEsol in 64, each at that method's own lattice constants, in a uniform background charge. Since one k-point can distort a defect in the small supercell, r²SCAN relaxed it there with 4 symmetric ones, and the force that one alone then leaves was taken out of the other two methods' relaxations. Its distances and stretching constants are given for the large supercell in r²SCAN, and for the small one in the other two.", "In each of those, force constants were calculated for the guest and its first neighbours, and for any far-moved or spin-bearing atoms and their neighbours, by moves of ±0.02 Å, with symmetry used for equivalent atoms. In r²SCAN's small supercell that was done for the nearest 15 atoms, out to about the second neighbours, and every method takes the outer ones' part from there. HSE06 and PBEsol take the change from the small supercell to the large one from r²SCAN. Further out, to about 11 Å, the change in the force constants comes from the defect's strain and the pure crystal's third-order constants.", "Each phonon's rate of scattering is the T-matrix's, which holds to all orders for one defect in an endless crystal (after Mingo and others, 2010). It's averaged over the defect's orientations, multiplied by the concentration, and added to the phonon's other rates. A rate that is given for a frequency is a weighted mean over the phonons within about 12% of it, each scaled to it as the fourth power (or within about 20% and as the square, for the pure crystal's). So near a sharp resonance it can be far from the rate at that very frequency. Mass and bonds interfere, so their separate parts don't add up to the whole. A resonance here is a frequency at which one scattering channel's phase shift rises through an odd multiple of π/2, where that channel scatters as strongly as it can. It may be sharp or very broad, and is counted only if the shift goes on by at least 0.1π before it falls back. The shifts are found with the crystal's spectrum smoothed over about 0.2% of its highest frequency, so a resonance that needs a sharper feature of that spectrum, such as a flat band's edge, isn't counted. In 200 tests on coarser grids of frequencies and wavevectors, 96% gave the same result within 3%. In the others the lowest resonance moved by up to 60%, or was found on only one grid.", "The pure crystal was relaxed in each method, at 0 K and with no thermal expansion. HSE06's was relaxed in r²SCAN with the hybrid's change in the forces and stress added, as found in a supercell of 64 atoms.", "Its harmonic force constants come from moving each atom by ±0.02 Å, in r²SCAN in a supercell of 216 atoms. HSE06's and PBEsol's are those, plus the method's own difference from r²SCAN in 64 atoms. Each supercell has one k-point, away from Γ, and a cutoff of 420 eV.", "Its third- and fourth-order constants were fitted to the forces in small, randomly shaken supercells, in r²SCAN and in PBEsol. HSE06 has no fit of its own. It takes r²SCAN's, with the third order multiplied by 1.02, the ratio of the two methods' cubic forces in one shaken supercell.", "The conductivity is the lattice's alone, with three-phonon, four-phonon and natural isotope scattering, and is a mean over directions unless one is named. Relaxation times were summed over a mesh of 29,791 wavevectors, except in the three lowest branches, which our own script summed over 6,000 distinct ones that crowd towards Γ. There the three- and four-phonon rates are interpolated, with the three-phonon ones near Γ calculated on meshes two and four times as fine. For longer waves than were calculated, both are taken to fall as the square of the frequency. What the full solution of the Boltzmann equation adds to the relaxation times' result was taken from a mesh of 9,261 wavevectors, and the tunnelling between branches was added."], "known_error": "This method missed our pass mark against measurements at 300 K. For 11 impurities that give few free carriers, r²SCAN's added thermal resistivity is typically off by a factor of 1.6, either way, where the mark was 1.5. The worst three are off by 2.5 to 3, and the conductivity itself typically by 22%. Of 21 pairs of their samples that differ clearly, 15 are in the right order. A twelfth impurity gave no result. No interstitial is in that check. It's much worse for dopants that give free carriers. For five in Si, 3C-SiC and GaN, the measured added resistivity is typically four times r²SCAN's, and can be far more, probably because the carriers' own scattering is left out. So these values aren't those of a crystal with that many free carriers. The change in the force constants is cut off beyond the nearest atoms, in every method alike. Against r²SCAN's own forces for a frozen sound wave, on ten dopants, that put the bonds' part of the scattering off by about 10% in the middle of the acoustic band, and by a typical factor of 1.5 (2.7 at worst) at the lowest frequencies tested, either way. Against published calculations of 12 defects, r²SCAN's added resistivity is within 40% for nine. For three shallow dopants it's about two to four times smaller than theirs, which we haven't explained."}, "results": {"r²SCAN": {"mean_conductivity_at_300_K_without_free_carriers_W_per_m_K": {"pure": 159, "1e17 per cm³": 156, "1e18 per cm³": 145, "1e19 per cm³": 108, "1e20 per cm³": 42.9, "1e21 per cm³": 10.4}, "defects_per_cm3_that_lower_it_by": {"a tenth": 1.2e+18, "half": 2.8e+19}, "with_1e20_defects_per_cm3": {"fall_at_300_K_percent": 73, "added_thermal_resistivity_at_300_K_m_K_per_kW": 17, "conductivity_at_300_K_with_part_of_the_scattering_W_per_m_K": {"the change of the bonds alone, as if the guest had no mass": 90.1}, "other_conductivities_W_per_m_K": {"at 200 K": {"pure": 285, "with_defects": 52.6}, "at 400 K": {"pure": 110, "with_defects": 37.1}, "at 600 K": {"pure": 67.1, "with_defects": 29.3}, "with boundaries that limit free paths to 20 nm, at 300 K": {"pure": 17.9, "with_defects": 12.4}, "with boundaries that limit free paths to 100 nm, at 300 K": {"pure": 46.2, "with_defects": 22.1}, "with boundaries that limit free paths to 1000 nm, at 300 K": {"pure": 95.0, "with_defects": 30.3}}, "below_which_half_of_the_heat_is_carried_by_relaxation_times_at_300_K": {"frequency_THz": {"pure": 3.1}, "free_path_nm": {"pure": 370}}, "mean_scattering_rates_of_phonons_at_300_K_per_ns": {"1 THz": {"by_the_defects": 10, "by_their_bonds_alone": 0.056, "in_the_pure_crystal": 0.95}, "1.5 THz": {"by_the_defects": 30, "by_their_bonds_alone": 0.31, "in_the_pure_crystal": 2.5}, "2 THz": {"by_the_defects": 580, "by_their_bonds_alone": 1.2, "in_the_pure_crystal": 5.5}, "3 THz": {"by_the_defects": 42, "by_their_bonds_alone": 18, "in_the_pure_crystal": 14}, "4 THz": {"by_the_defects": 120, "by_their_bonds_alone": 120, "in_the_pure_crystal": 41}, "6 THz": {"by_the_defects": 120, "by_their_bonds_alone": 170, "in_the_pure_crystal": 53}}}, "lowest_resonance": {"frequency_THz": 0.87}, "the_guest's_neighbours": [{"to": "6 Si", "distance_Å": 2.45, "stretching_constant_eV_per_Å2": 5.9}], "principal_stiffnesses_against_moving_that_atom_alone_eV_per_Å2": {"Au": [1.3, 11.7, 11.7]}}, "HSE06": {"mean_conductivity_at_300_K_without_free_carriers_W_per_m_K": {"pure": 167, "1e17 per cm³": 165, "1e18 per cm³": 153, "1e19 per cm³": 113, "1e20 per cm³": 44.5, "1e21 per cm³": 10.5}, "defects_per_cm3_that_lower_it_by": {"a tenth": 1.2e+18, "half": 2.7e+19}, "with_1e20_defects_per_cm3": {"fall_at_300_K_percent": 73, "added_thermal_resistivity_at_300_K_m_K_per_kW": 16, "conductivity_at_300_K_with_part_of_the_scattering_W_per_m_K": {"the change of the bonds alone, as if the guest had no mass": 94.3}, "other_conductivities_W_per_m_K": {"at 200 K": {"pure": 302, "with_defects": 54.1}, "at 400 K": {"pure": 116, "with_defects": 38.7}, "at 600 K": {"pure": 70.9, "with_defects": 30.6}, "with boundaries that limit free paths to 20 nm, at 300 K": {"pure": 18.1, "with_defects": 12.5}, "with boundaries that limit free paths to 100 nm, at 300 K": {"pure": 46.6, "with_defects": 22.2}, "with boundaries that limit free paths to 1000 nm, at 300 K": {"pure": 97.0, "with_defects": 30.8}}, "below_which_half_of_the_heat_is_carried_by_relaxation_times_at_300_K": {"frequency_THz": {"pure": 3.0}, "free_path_nm": {"pure": 440}}, "mean_scattering_rates_of_phonons_at_300_K_per_ns": {"1 THz": {"by_the_defects": 1.8, "by_their_bonds_alone": 0.054, "in_the_pure_crystal": 0.88}, "1.5 THz": {"by_the_defects": 27, "by_their_bonds_alone": 0.3, "in_the_pure_crystal": 2.3}, "2 THz": {"by_the_defects": 610, "by_their_bonds_alone": 1.1, "in_the_pure_crystal": 5.0}, "3 THz": {"by_the_defects": 47, "by_their_bonds_alone": 21, "in_the_pure_crystal": 13}, "4 THz": {"by_the_defects": 130, "by_their_bonds_alone": 140, "in_the_pure_crystal": 39}, "6 THz": {"by_the_defects": 120, "by_their_bonds_alone": 180, "in_the_pure_crystal": 56}}}, "lowest_resonance": {"frequency_THz": 0.67}, "the_guest's_neighbours": [{"to": "6 Si", "distance_Å": 2.44, "stretching_constant_eV_per_Å2": 6.0}], "principal_stiffnesses_against_moving_that_atom_alone_eV_per_Å2": {"Au": [1.0, 11.7, 11.7]}}, "PBEsol": {"mean_conductivity_at_300_K_without_free_carriers_W_per_m_K": {"pure": 127, "1e17 per cm³": 126, "1e18 per cm³": 117, "1e19 per cm³": 89.5, "1e20 per cm³": 39.3, "1e21 per cm³": 9.39}, "defects_per_cm3_that_lower_it_by": {"a tenth": 1.4e+18, "half": 3.4e+19}, "with_1e20_defects_per_cm3": {"fall_at_300_K_percent": 69, "added_thermal_resistivity_at_300_K_m_K_per_kW": 18, "conductivity_at_300_K_with_part_of_the_scattering_W_per_m_K": {"the change of the bonds alone, as if the guest had no mass": 74.5}, "other_conductivities_W_per_m_K": {"at 200 K": {"pure": 231, "with_defects": 48.9}, "at 400 K": {"pure": 87.3, "with_defects": 33.2}, "at 600 K": {"pure": 52.9, "with_defects": 25.3}, "with boundaries that limit free paths to 20 nm, at 300 K": {"pure": 15.3, "with_defects": 10.8}, "with boundaries that limit free paths to 100 nm, at 300 K": {"pure": 36.2, "with_defects": 18.5}, "with boundaries that limit free paths to 1000 nm, at 300 K": {"pure": 73.1, "with_defects": 25.5}}, "below_which_half_of_the_heat_is_carried_by_relaxation_times_at_300_K": {"frequency_THz": {"pure": 2.6}, "free_path_nm": {"pure": 540}}, "mean_scattering_rates_of_phonons_at_300_K_per_ns": {"1 THz": {"by_the_defects": 2.1, "by_their_bonds_alone": 0.059, "in_the_pure_crystal": 1.1}, "1.5 THz": {"by_the_defects": 50, "by_their_bonds_alone": 0.35, "in_the_pure_crystal": 2.8}, "2 THz": {"by_the_defects": 380, "by_their_bonds_alone": 1.8, "in_the_pure_crystal": 6.3}, "3 THz": {"by_the_defects": 100, "by_their_bonds_alone": 90, "in_the_pure_crystal": 21}, "4 THz": {"by_the_defects": 120, "by_their_bonds_alone": 120, "in_the_pure_crystal": 66}, "6 THz": {"by_the_defects": 110, "by_their_bonds_alone": 160, "in_the_pure_crystal": 84}}}, "lowest_resonance": {"frequency_THz": 0.43}, "the_guest's_neighbours": [{"to": "6 Si", "distance_Å": 2.44, "stretching_constant_eV_per_Å2": 5.9}], "principal_stiffnesses_against_moving_that_atom_alone_eV_per_Å2": {"Au": [0.8, 11.5, 11.5]}}}, "agreement": "At 300 K, 1e20 of these defects per cm³ lower the mean conductivity by 73% in r²SCAN, 73% in HSE06 and 69% in PBEsol. So the methods agree closely on the added resistivity, whose largest value is 1.07 times the smallest. The lowest resonance is at 0.87 THz in r²SCAN, 0.67 THz in HSE06 and 0.43 THz in PBEsol.", "structure": {"host": {"cell_in_Å": {"r²SCAN": {"a": 5.44}, "HSE06": {"a": 5.432}, "PBEsol": {"a": 5.436}}, "sites_in_r²SCAN": [["Si", "8a", 0.125, 0.125, 0.125]], "origin_choice": 2, "starting_structure": "a measured one from the Crystallography Open Database"}, "the_guest's_place_in_r²SCAN_as_fractions_of_the_cell": [0.75, 0.0, 0.25], "nearby_atoms_in_r²SCAN_in_Å_from_the_guest_with_x_along_a_and_y_in_the_plane_of_a_and_b": [["Au", 0.0, 0.0, 0.0], ["Si", 2.21, 0.74, -0.74], ["Si", -0.74, -2.21, -0.74], ["Si", -0.74, 0.74, 2.21], ["Si", 0.74, 2.21, 0.74], ["Si", 0.74, -0.74, -2.21], ["Si", -2.21, -0.74, 0.74], ["Si", 2.02, -2.02, 2.02], ["Si", -2.02, 2.02, -2.02], ["Si", 3.44, -0.68, 0.68], ["Si", 0.68, -0.68, 3.44], ["Si", 0.68, -3.44, 0.68], ["Si", -0.68, 0.68, -3.44], ["Si", -0.68, 3.44, -0.68], ["Si", -3.44, 0.68, -0.68]]}, "notes": {"on all the methods": ["These values are for this defect alone, spread at random, with no clusters or precipitates. The higher concentrations may be far more than the crystal can dissolve.", "A charged defect comes with free carriers or with other defects that balance its charge, and their own scattering is left out, as is any heat that carriers conduct. For a shallow dopant, the free carriers can scatter more than the dopant does.", "Spin–orbit coupling is left out.", "In r²SCAN, the added resistivity at 1e20 per cm³ changes by 2.4% without the finest mesh of wavevectors, by relaxation times, and by 0.17% if the second neighbours' own force constants come from the strain alone.", "In the small supercell, one k-point leaves a force of up to 0.11 eV/Å in r²SCAN on the structure that was relaxed with several. So the defect feels its periodic images strongly there, and the other methods' differences from r²SCAN are less sure.", "The pure crystal's own force constants and scattering rates were calculated once beforehand, in 83 core-hours, which the runs below leave out.", "VASP prints its BRMIX warning once in a charged cell's first, rough run, since that starts from neutral atoms' density. That one is harmless."], "on r²SCAN": ["The guest is held so loosely that it would move by 0.20 Å (root mean square) along its softest direction at 300 K, against 0.07 Å in the pure crystal. Harmonic force constants describe that poorly, so these values are rough.", "Left free, it lost some of the symmetry of r²SCAN's structure in the small supercell, but gained under 1 meV by that. The single k-point lacks that symmetry too and is the likely cause, so it was relaxed again with the symmetry held, and that is the structure used."], "on HSE06": ["The guest is held so loosely that it would move by 0.27 Å (root mean square) along its softest direction at 300 K, against 0.07 Å in the pure crystal. Harmonic force constants describe that poorly, so these values are rough.", "Left free, it lost some of the symmetry of r²SCAN's structure in the small supercell, but gained under 1 meV by that. The single k-point lacks that symmetry too and is the likely cause, so it was relaxed again with the symmetry held, and that is the structure used."], "on PBEsol": ["The guest is held so loosely that it would move by 0.42 Å (root mean square) along its softest direction at 300 K, against 0.08 Å in the pure crystal. Harmonic force constants describe that poorly, so these values are rough."]}, "run_times": ["r²SCAN relaxation in VASP, 3 runs (65 to 217 atoms): 459 to 961 s each on 32 vCPUs (AMD EPYC, Intel Xeon).", "r²SCAN relaxation in VASP (65 atoms): 37 s on 16 vCPUs (AMD EPYC).", "r²SCAN force constants in VASP (65 atoms): 744 s on 16 vCPUs (AMD EPYC).", "the change in the force constants, and the supercell's stability, 4 runs: 1 to 3 s each on 4 vCPUs (AMD EPYC, Intel Xeon).", "r²SCAN force constants in VASP, 2 runs (217 atoms): 1,710 to 1,808 s each on 32 vCPUs (AMD EPYC, Intel Xeon).", "the change in the force constants, matched between the supercells, 3 runs: 1 to 2 s each on 4 vCPUs (Intel Xeon).", "the T-matrix, and the Boltzmann equation in phono3py, 3 runs: 273 to 355 s each on 16 vCPUs (AMD EPYC, Intel Xeon).", "the scattering's phase shifts, for any resonances, 3 runs: 53 to 80 s each on 16 vCPUs (AMD EPYC, Intel Xeon).", "HSE06 relaxation in VASP, 2 runs (65 atoms): 254 to 255 s each on 16 vCPUs (AMD EPYC).", "HSE06 force constants in VASP (65 atoms): 1,159 s on 16 vCPUs (Intel Xeon).", "PBEsol relaxation in VASP (65 atoms): 49 s on 16 vCPUs (AMD EPYC).", "PBEsol force constants in VASP (65 atoms): 187 s on 16 vCPUs (Intel Xeon)."]}